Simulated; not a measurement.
{"step": "SiCl4* → SiCl3* + Cl*", "covered_by": "Cl*, 10 in the cell, or 8.7 a nm²", "face": "NiSi₂(111)", "about": "Part of a network of reactions for the thermal atomic layer deposition of NiSi2 on itself. The slab was cut from the crystal at rev-vdW-DF2's lattice (a = 5.437 Å), and is 10.9 Å thick, with its lowest 50% of atoms held and Si outermost. In rev-vdW-DF2 it had the lowest surface energy of 18 endings of 9 low-index faces that aren't polar, each in its smallest cell, at chemical potentials midway between those of the film's equilibria with its two neighbouring solids. In rev-vdW-DF2's tests of this slab with Cl, CO and an adatom, a finer k-mesh than the energies' moved an energy of adsorption by up to 0.02 eV (2.5%), a wider cell (where the site was the same) by 0.009 eV (1.1%), and more held layers by 0.01 eV (1.2%), where the percentages are of those energies' mean size.", "method": "Plane-wave PAW DFT in our DFT code. rev-vdW-DF2 made the structures and vibrations, from starts that learned potentials proposed, and r²SCAN+rVV10, optB88-vdW and RPBE are single points on those structures. optB88-vdW is close kin to rev-vdW-DF2, so their agreement shows little. RPBE has no dispersion, so it binds large fragments too weakly, to the slab and to each other. A star marks what is adsorbed. Energies are electronic, with no zero-point energy unless they say so. PET-MAD ran with D3 dispersion. The slab is Ni36Si72, with its lowest 54 atoms held, in a cell of 1.15 nm² by 32.5 Å, with a dipole correction. Its k-mesh is 2×2 shifted for structures and 3×3 shifted for energies, which are extrapolated from a Gaussian smearing of 0.2 eV. Each energy had a search for lower electronic states. rev-vdW-DF2's also tested for a magnet, and the other methods have spin only where it found one. In a bond or a structure the slab's atoms are marked (s) and the layer's (l), and z is from the slab's highest atom under the layer alone. Atoms count as bonded within 1.22 times the sum of their covalent radii plus 0.1 Å, and hollows of different stacking aren't told apart. Wavenumbers are with the slab held still, so by the reduced mass the stretch of a bond to one of its atoms is too low, by up to about half where that atom is much the lighter. The layer is held still too, so the stretch of a heavy atom's bond to one of its light atoms can be several times too low. The layer's copies are spectators, and whatever the equation names is added to them. Every structure has that same count, which stay whole on the slab but are arranged anew, and its energy is taken against the layer alone, as its own search arranged it, which needn't be the lowest way. What is added can squeeze the spectators into the rest of a small cell, which can cost more than on a wide face at this coverage. Only a metal atom that is added, bare or in a complex, may bond to spectators, and not if one of its ligands is their like. Any other bond to one counts as another species, and so as another step. Whether such a layer would form, or last at a process's temperature, isn't tested here. Each reactant and product is at its lowest found, in a cell of its own with the whole layer. But SiCl4* was sought by landing the free molecule, so a lower form may lie behind a barrier. A path may pass through such a form, and the values still count from the given one.", "the_layer_alone_in_rev-vdW-DF2": {"copies_by_their_bonds": {"Cl to 1 Si": 9, "Cl to 1 Ni and 1 Si": 1}, "it_rebuilds_the_face": "It moves atoms of the slab by up to about 1.0 Å."}, "search": "The learned potential PET-MAD began 18 scans and 40 guesses with the bonds half made, tried tops in 112 further arrangements of the spectators, and refined the lowest. DFT tried 2 of its lowest paths, and a lower one may exist. Moves between sites, of the spectators too, are taken to be faster than the step.", "known_errors": ["Against 15 barriers of small molecules on Ru, Rh, Ir and NiAl, derived from measurements (three are those of functionals that match molecular beams, one of them RPBE), the mean absolute error was 0.41 eV (46% of the mean size) in rev-vdW-DF2, 0.50 (55%) in r²SCAN+rVV10, 0.35 (39%) in optB88-vdW and 0.16 (18%) in RPBE. On average rev-vdW-DF2 put the 7 from the gas 0.56 eV (77%) too low, the 5 splittings on the surface 0.29 eV (31%) too low and the 3 recombinations 0.28 eV (22%) too high. In rev-vdW-DF2, 29 differences between them of over 0.2 eV (0.87 on average) were 58% off, and 86% had the right sign. So rev-vdW-DF2 missed our pass mark (0.2 eV and 25%, with differences under 50% off and 85% right in sign). RPBE met it. Trends between faces are barely tested. No measured case had a halogen, a precursor or a large ligand, or was on Mo or a silicide.", "That check is of clean faces. Among spectators only two values were checked, water's binding among O on Ru and CO's barrier to burning among O on Rh (with 0.44 of a layer, against the measured 0.5), and the mean absolute error was 0.18 eV (20% of the mean size) in rev-vdW-DF2, 0.33 (37%) in r²SCAN+rVV10, 0.18 (21%) in optB88-vdW and 0.27 (30%) in RPBE. These are too few for a pass.", "A lower arrangement may exist. A fragment that is no step's reactant has seldom had such a start.", "Of 161 random states and tops on covered faces, a search twice as long from another seed found one lower by over 0.1 eV for 29 (18%), by 1.12 eV at most, and only a higher one for 25. It found one for 1 of the 2 that had none.", "In 14 random cases with no spin in the narrower cells, VASP's r²SCAN+rVV10 gave the saddles' heights over their two ends within 0.008 eV of this program's on average (1.0% of their mean size), and 0.04 eV at worst."], "outcome": "The top is a saddle that was converged on DFT's forces, with a negative curvature along its mode. DFT relaxations from its two sides gave the structures before and after it. Those could stop at 0.05 eV/Å, so either may be a shelf and no true minimum.", "top_above_the_reactants_eV": {"covered": {"rev-vdW-DF2": 2.96, "r²SCAN+rVV10": 3.35, "optB88-vdW": 2.91, "RPBE": 3.87, "range": "0.96 eV, 29% of their mean size (0.44 eV without RPBE)"}, "clean": {"rev-vdW-DF2": 0.61, "r²SCAN+rVV10": 0.79, "optB88-vdW": 0.62, "RPBE": 1.05}}, "top_above_the_free_molecule_eV": {"covered": {"rev-vdW-DF2": 2.63, "r²SCAN+rVV10": 2.98, "optB88-vdW": 2.43, "RPBE": 4.07, "range": "1.64 eV, 54% of their mean size (0.55 eV without RPBE)", "signs": "agree"}, "clean": {"rev-vdW-DF2": 0.21, "r²SCAN+rVV10": 0.37, "optB88-vdW": 0.1, "RPBE": 1.28}}, "rates": {"about": "By transition-state theory, at kT/h over the highest in free energy of the top and the two sides, with no tunnelling, diffusion or count of equivalent paths. Where two fragments meet, a constant is per site, and is to be multiplied by both coverages. The adsorbate's atoms vibrate harmonically on a rigid slab, with imaginary modes and those under 50 cm⁻¹ raised to that, which understates the entropy of what is loosely bound. They leave out the layer's own vibrations and the entropy of its arrangements. The products apart have no energy here, so no rise to them is counted.", "°C": [200, 300, 400], "forward": {"rev-vdW-DF2_zero_point_change_to_the_top_eV": -0.04, "rev-vdW-DF2_prefactor_over_the_top_at_300_°C_per_s": "4.5e+12", "log10_rate_constant_per_s": {"rev-vdW-DF2": [-18.5, -13.1, -9.2], "r²SCAN+rVV10": [-22.7, -16.5, -12.1], "optB88-vdW": [-18.0, -12.6, -8.8], "RPBE": [-28.2, -21.1, -16.0], "range": [10.2, 8.5, 7.2], "range_without_RPBE": [4.7, 3.9, 3.3]}}, "from_the_gas": {"about": "Of an ideal gas that is trapped at every collision, and then either leaves or takes this step, on 15 sites a nm². It assumes a free way to where the path begins, which may be a ready hole in the layer, so the real chance may be orders of magnitude lower.", "collisions_per_site_and_s_at_10_Pa": [6200.0, 5600.0, 5200.0], "log10_chance_per_collision_if_the_way_in_is_free": {"rev-vdW-DF2": [-31.3, -26.2, -22.6], "r²SCAN+rVV10": [-35.1, -29.4, -25.3], "optB88-vdW": [-29.2, -24.5, -21.2], "RPBE": [-46.7, -39.0, -33.5], "range": [17.5, 14.5, 12.3], "range_without_RPBE": [5.9, 4.9, 4.1]}}}, "in_rev-vdW-DF2": {"apart": {"SiCl4*": "it lies clear of the slab", "Cl*": "Cl to 1 Si"}, "along_the_path": {"before": {"eV_against_the_top_on_the_structures_mesh": -2.14, "parting_Si2–Cl5_Å": 2.03, "bonded": "it lies clear of the slab"}, "top": {"eV_against_the_top_on_the_structures_mesh": 0.0, "parting_Si2–Cl5_Å": 2.93, "bonded": "Cl to 1 Si"}, "after": {"eV_against_the_top_on_the_structures_mesh": -0.24, "parting_Si2–Cl5_Å": 3.25, "bonded": "Cl to 1 Si"}}, "at_the_top": {"bonds_to_the_slab_Å": {"Cl5–Si(s)": [2.14]}, "own_bonds_Å": {"Cl1–Si2": 2.06, "Si2–Cl3": 2.06, "Si2–Cl4": 2.06}, "bader_charge_e": -0.59, "bader_charges_e": {"Cl1": -0.69, "Si2": 2.18, "Cl3": -0.69, "Cl4": -0.69, "Cl5": -0.69}, "work_function_eV": {"the_layer_alone": 5.73, "with_it": 5.66}, "moment_of_the_cell_μB": 0.86, "wavenumbers_cm-1": "46i 15 22 36 51 57 101 139 150 158 210 259 392 544 555", "to_the_nearest_spectators_Å": ["Cl5–Cl(l) 3.07", "Cl5–Cl(l) 3.20", "Cl4–Cl(l) 3.45"], "structure_Å": "Cl1 0.00 0.00 5.05; Si2 1.20 1.14 3.84; Cl3 1.04 3.14 4.31; Cl4 3.15 0.53 4.09; Cl5 -1.04 1.04 1.96; Si(s) -1.77 1.29 -0.04; Cl(l) -3.47 2.43 0.69; Cl(l) 0.84 -1.21 0.69; Cl(l) 4.86 1.72 1.34"}}, "notes": ["The top's structure and vibrations were found without spin. Its single point has spin, which lowers it by 0.12 eV in rev-vdW-DF2.", "The two faces' tops are bound in unlike ways, so their difference includes a change of path.", "In RPBE the reactant lies above the free molecule at this structure, so barriers and rates from that state mean little there."], "doubts": ["Some of these results are doubtful; see the notes after them."], "notes_on_the_results": {"doubts": ["SiCl4*, with the layer, moves an atom of the slab by about 1.03 Å, so it doesn't simply lie on the face as that was cut.", "Cl*, with the layer, moves an atom of the slab by about 1.06 Å, so it doesn't simply lie on the face as that was cut.", "The top, with the layer, moves an atom of the slab by about 1.08 Å, so it doesn't simply lie on the face as that was cut.", "Past the top one product has yet to bond to the surface. DFT didn't follow the rest of the way, so the barrier may be too low."]}, "run_times": ["a search for a fragment's layers with the learned potential PET-MAD (126 atoms): 3,204 s on 16 vCPUs (AMD EPYC).", "anneals by molecular dynamics, and relaxations with a learned potential, and not DFT (118 atoms): 46 s on one shared H100.", "relaxations with a learned potential, and not DFT (118 atoms): 1 s on one shared H100.", "rev-vdW-DF2 relaxation of a slab in our DFT code, 3 runs (118 atoms): 81 to 174 s each on 16 vCPUs (AMD EPYC).", "rev-vdW-DF2 single point on a slab in our DFT code, with a search for lower electronic states, 4 runs (118 to 123 atoms): 31 to 1,205 s each on 16 vCPUs (AMD EPYC, Intel Xeon).", "a search for a fragment's poses with the learned potential PET-MAD (113 atoms): 900 s on 16 vCPUs (AMD EPYC).", "a search for a step's saddles with the learned potential PET-MAD, 2 runs (113 to 123 atoms): 2,037 to 3,384 s each on 16 vCPUs (AMD EPYC).", "a search for a fragment's poses among spectators with the learned potential PET-MAD (123 atoms): 1,004 s on 16 vCPUs (Intel Xeon).", "rev-vdW-DF2 search for a saddle and its ends in our DFT code, with the learned potential PET-MAD choosing the steps, 2 runs (123 atoms): 1,007 to 1,212 s each on 16 vCPUs (AMD EPYC).", "r²SCAN+rVV10 single point on a slab in our DFT code, with a search for lower electronic states (118 atoms): 223 s on 16 vCPUs (AMD EPYC).", "optB88-vdW single point on a slab in our DFT code, with a search for lower electronic states (118 atoms): 60 s on 16 vCPUs (AMD EPYC).", "RPBE single point on a slab in our DFT code, with a search for lower electronic states (118 atoms): 158 s on 16 vCPUs (Intel Xeon).", "r²SCAN+rVV10 single point on a slab in our DFT code, with a search for lower electronic states (123 atoms): 328 s on 32 vCPUs (AMD EPYC).", "optB88-vdW single point on a slab in our DFT code, with a search for lower electronic states (123 atoms): 311 s on 32 vCPUs (AMD EPYC).", "RPBE single point on a slab in our DFT code, with a search for lower electronic states (123 atoms): 235 s on 32 vCPUs (Intel Xeon).", "rev-vdW-DF2 force constants of an adsorbate by finite differences in our DFT code (123 atoms): 1,155 s on 16 vCPUs (Intel Xeon)."]}